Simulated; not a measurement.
{"formula": "Li2CdW2O8", "space_group": "P-1", "property": "Bader charges", "method": {"name": "r²SCAN, with Bader's analysis of the density", "program": "our DFT code", "known_error": "In our tests on over 100 crystals, our DFT code's and VASP's mean charges of an element differed by 0.01 e in the median, and by about 0.3 e at most, in perchlorates, where our DFT code's match a calculation with all the electrons."}, "notes": ["Sites are numbered by element in the order of the structure's list, and are given only where an element's atoms differ by 0.05 e or more.", "A Bader charge is not an oxidation state: in a salt it's usually smaller, and in an alloy it also counts how the atoms share the space.", "Our own script averages the atoms' charges, and gives any maximum of the density on a bond between two like atoms of a non-metal or metalloid to those atoms.", "The values leave out spin–orbit coupling.", "The remaining notes are on the crystal's structure and ground state.", "In a wide-gap oxide of Ti, V, Nb, Ta, Mo or W, the gap in r²SCAN is typically 0 to 15% below the measured edge of absorption, by our tests."], "structure": {"cell": {"a": 4.997, "b": 5.776, "c": 6.078, "alpha": 109.8, "beta": 91.04, "gamma": 114.95}, "sites": [["Li", "2i", 0.468, 0.9174, 0.2628], ["Cd", "1a", 0, 0, 0], ["W", "2i", 0.2338, 0.4674, 0.6613], ["O", "2i", 0.0223, 0.7454, 0.2114], ["O", "2i", 0.0578, 0.7187, 0.6574], ["O", "2i", 0.4528, 0.2814, 0.5375], ["O", "2i", 0.4997, 0.7425, 0.9238]], "relaxed_in": "r²SCAN", "starting_structure": "a calculated one from the Open Quantum Materials Database"}, "values": {"mean_charges_e": {"Li": 0.91, "Cd": 1.42, "W": 3.09, "O": -1.18}, "charges_of_unlike_sites_e": {"O1": -1.09, "O2": -1.24, "O3": -1.22, "O4": -1.16}, "mean_basin_volumes_Å3": {"Li": 3.1, "Cd": 13.7, "W": 9.1, "O": 13.6}}, "ground_state": {"method": "r²SCAN", "program": "our DFT code", "energy_above_hull_meV_per_atom": 6, "magnetic_order": "none"}, "run_times": {"this_property": ["Our DFT code, r²SCAN single point with Bader charges (13 atoms, 280 k-points): 17 s on 16 vCPUs (Intel Xeon)."]}}